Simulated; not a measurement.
{"formula": "Na2CdGe2Se6", "space_group": "Cc", "property": "relaxed structure and ground state", "method": {"name": "r²SCAN-L", "program": "VASP 6.6.1", "in_general": "The crystal is relaxed with density functional theory in VASP, a plane-wave PAW code, using r²SCAN-L, a meta-GGA functional that takes the density's Laplacian in place of the orbitals' kinetic energy, with spin. DFT starts from a learned potential's guess (PET-MAD or PET-OMat) where that lies near the starting structure, and from the starting structure too where the guess goes far. A few collinear magnetic orders are tried wherever a moment survives, and the relaxation keeps the starting symmetry unless such an order lowers it. All this is at 0 K, for perfectly ordered crystals, without zero-point energy, spin–orbit coupling, a Hubbard U or long-range dispersion forces. VASP gives the energies, forces and stresses, and our own optimiser moves the atoms and the cell, with the stress corrected for the finite cutoff. With moments it converges badly in VASP at these settings. In our tests on 16 small magnets a tenth of its runs failed, and only four crystals had a result after four or more hours on 16 CPUs. Four elements that it doesn't take here converged in it to energies that seem too low by over 0.1 eV per atom, and a compound could do the same.", "caveats": ["In our tests this functional took one or more elements, which it isn't run on, to energies that seem too low by over 0.1 eV per atom. A compound could do the same."]}, "values": {"volume_Å3_per_atom": 27.84, "density_g_per_cm3": 4.22, "formation_energy_eV_per_atom": -0.687, "band_gap_eV": 1.69, "least_direct_gap_eV": 1.69, "magnetic_order": "none"}, "structure": {"cell": {"a": 7.63, "b": 13.278, "c": 12.223, "beta": 98.42}, "sites": [["Na", "4a", 0, 0.0067, 0], ["Na", "4a", 0.1053, 0.2987, 0.6365], ["Cd", "4a", 0.1661, 0.2518, 0.2919], ["Ge", "4a", 0.0422, 0.3599, 0.0125], ["Ge", "4a", 0.3559, 0.0221, 0.7636], ["Se", "4a", 0.0872, 0.0578, 0.2746], ["Se", "4a", 0.1215, 0.4316, 0.8457], ["Se", "4a", 0.3091, 0.3452, 0.1323], ["Se", "4a", 0.3414, 0.188, 0.8184], ["Se", "4a", 0.3673, 0.2856, 0.4862], ["Se", "4a", 0.3874, 0.0046, 0.0719]], "relaxed_in": "r²SCAN-L", "starting_structure": "a measured one from the Crystallography Open Database", "before_relaxation": {"space_group": "Cc", "cell": {"a": 7.589, "b": 13.182, "c": 12.069, "beta": 98.83}, "sites": [["Na", "4a", 0, 0.0066, 0], ["Na", "4a", 0.1046, 0.2986, 0.6273], ["Cd", "4a", 0.1699, 0.2499, 0.2908], ["Ge", "4a", 0.0473, 0.3611, 0.0121], ["Ge", "4a", 0.3636, 0.0231, 0.764], ["Se", "4a", 0.0953, 0.0565, 0.2735], ["Se", "4a", 0.1267, 0.4323, 0.845], ["Se", "4a", 0.3107, 0.345, 0.1345], ["Se", "4a", 0.35, 0.1882, 0.82], ["Se", "4a", 0.3757, 0.2842, 0.4832], ["Se", "4a", 0.3901, 0.0022, 0.0713]]}}, "measured": ["Measured at an unlisted temperature: a = 7.589 Å, b = 13.182 Å, c = 12.069 Å and β = 98.83° (Li et al., Dalton Transactions, 2017; COD 7041836). The relaxed volume is 2.7% larger. In the measured cell, the relaxed fractional coordinates put every atom within 0.10 Å of its measured place."], "notes_on_the_results": {"notes": ["Relaxed Na₂CdGe₂Se₆: space group Cc, 22 atoms in the primitive cell, 27.84 Å³ per atom, 4.22 g/cm³", "Neighbours: Na1 has 6 Se at 2.93 to 3.39 Å. Na2 has 5 Se at 2.91 to 3.14 Å. Cd has 4 Se (1 at 2.65 and 3 at 2.67 Å) [CdSe₄ tetrahedron, angles 96 to 120°]. Ge1 and Ge2 have 4 Se at 2.31 to 2.44 Å [GeSe₄ tetrahedron, angles 98 to 116°]. Se1 and Se3 have 1 Ge at 2.33 to 2.34 Å, 1 Cd at 2.65 to 2.67 Å and 2 Na at 2.95 to 3.39 Å. Se2 and Se6 have 2 Ge at 2.41 to 2.44 Å (104 to 107° apart) and 2 Na at 2.96 to 3.36 Å. Se4 has 1 Ge at 2.31 Å, 1 Cd at 2.67 Å (Ge–Se–Cd 100°) and 1 Na at 3.03 Å. Se5 has 1 Ge at 2.34 Å, 1 Cd at 2.67 Å and 2 Na at 2.91 and 2.93 Å. The shortest Cd–Ge distance is 3.70 Å, Ge–Ge 3.83 Å and Na–Ge 3.92 Å.", "Formation energy: −0.687 eV per atom, from bcc Na (space group Im-3m), hcp Cd (space group P6_3/mmc), Ge (space group Fd-3m) and trigonal Se (space group P3_121).", "Magnetism: no moments survive from a start with parallel spins.", "Band gap (r²SCAN-L): 1.69 eV, direct, at Γ."]}, "run_times": {"this_calculation": ["The learned potential PET-MAD, first guess at the structure, which DFT may not use (22 atoms): 14 s on 4 vCPUs (AMD EPYC).", "VASP, r²SCAN-L single point, 2 runs (22 atoms): 9.9 min (40 k-points) and 11 min (12 k-points, spin-polarised, light settings) on 16 vCPUs (AMD EPYC).", "The learned potential PET-OMat, finite-difference Hessian to precondition DFT's relaxation (22 atoms): 12 s on 4 vCPUs (AMD EPYC).", "VASP, r²SCAN-L relaxation (22 atoms, 12 k-points, 3 steps): 20 min on 16 vCPUs (AMD EPYC).", "VASP, r²SCAN-L single point with band energies (22 atoms, 18 k-points, bands at 50 k-points): 17 min on 16 vCPUs (AMD EPYC).", "Together these used 15 vCPU-hours."]}}